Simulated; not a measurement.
{"formula": "WNi4Pt4", "space_group": "I4/mmm", "property": "magnetic ground state among collinear orders", "method": {"name": "r²SCAN", "program": "dft", "known_error": "On metals of V to Ni other than oxides and halides in our tests, it told rightly whether a magnet has a net moment or is an antiferromagnet in 82 of 96, made strong magnets' net moments 14% too large on average, and gave moments to 13 of 22 that have no magnetic order. Its competing phases and elements may have used any of our builds. Put on one zero, their energies agreed within 0.13 meV per atom in nine of ten, but about one magnetic run in fifty ended in another state."}, "notes": ["The moments are spins alone, and a site's is that within a sphere whose radius is about 0.4 of its atom's shortest bond.", "The values with spin–orbit coupling rest on a further run, with no atom moved and the spins started along c. All the others leave it out.", "Moments that are too large can reverse the polarisation's sign, as they do in iron.", "In our tests r²SCAN made most magnetic metals' net moments too large, a few by over half. A weak moment can be several times too large, and even a large one may not be real."], "caution": "Some of these results are doubtful; see the notes after them.", "values": {"magnetic_order": "ferromagnetic", "kind_of_order_is_decided_in_this_method": false, "net_moment_μB_per_formula_unit": 2.07, "magnetisation_T": 0.2, "site_moments_μB": {"W": -0.12, "Ni": 0.53, "Pt": 0.08}, "spin_polarisation_at_fermi_level_percent": -47, "with_spin_orbit": {"sizes_of_spin_moments_μB": {"Ni": 0.5}, "net_spin_moment_μB_per_formula_unit": 1.97}, "without_it_on_the_same_k_points": {"sizes_of_spin_moments_μB": {"Ni": 0.53}, "net_spin_moment_μB_per_formula_unit": 2.12}, "list_of_orders": [{"order": "parallel spins", "energy_meV_per_magnetic_atom": 0}, {"order": "spins opposed in none of the Ni–Ni pairs at 2.58 Å and half at 3.82 Å", "energy_meV_per_magnetic_atom": 1.0}, {"order": "spins opposed in half of the Ni–Ni pairs at 2.58 Å and all at 3.82 Å", "energy_meV_per_magnetic_atom": 10.5}, {"order": "spins opposed in none of the Ni–Ni pairs at 2.58 Å and all at 3.82 Å", "energy_meV_per_magnetic_atom": 10.9}, {"order": "spins opposed in all of the Ni–Ni pairs at 2.58 Å and none at 3.82 Å (0.3 μB on Ni)", "energy_meV_per_magnetic_atom": 13.5}]}, "structure": {"cell": {"a": 7.993, "c": 3.772}, "sites": [["W", "2a", 0, 0, 0], ["Ni", "8i", 0.3383, 0, 0], ["Pt", "8h", 0.3337, 0.3337, 0]], "relaxed_in": "r²SCAN", "starting_structure": "a calculated one from the Alexandria database"}, "ground_state": {"method": "r²SCAN", "program": "dft", "energy_above_hull_meV_per_atom": 97}, "notes_on_the_results": {"notes": ["By their coarse meshes of k-points, the list's energies can be several meV off.", "The polarisation is averaged over about 0.1 eV, and is negative since it favours the minority spin.", "The magnetic order is undecided, since the lowest states are too close to rank with confidence. One of them has opposed spins and no net moment, and the values are for another.", "This is the lowest state found from 14 collinear starts. The list's distances and energies, per Ni, are from rougher runs with fewer k-points, on the structure relaxed from parallel spins. With the two compared states relaxed and with the full k-points, the best other state lies 2.2 meV per Ni higher. The list leaves out further states, from +14.1 up."]}}